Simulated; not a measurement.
{"formula": "ScAg2Ga2", "space_group": "R-3m", "property": "relaxed structure and formation energy", "method": {"name": "r²SCAN", "program": "dft", "known_error": "On alloys and other crystals with few anions or none in our tests, it missed measured formation enthalpies by 0.05 eV per atom and volumes by 1.5% on average. Its competing phases and elements may have used any of our builds. Put on one zero, their energies agreed within 0.13 meV per atom in nine of ten, but about one magnetic run in fifty ended in another state."}, "notes": ["A learned potential took the relaxation's first steps, and DFT finished it. No distortion of lower symmetry was looked for, except any that an order of spins or orbitals brings, so the crystal may be unstable against one.", "The hull is built from a list of measured and predicted phases of these elements, in the same method. Most of those were relaxed by a learned potential and then loosely by DFT, which in a few left the potential's cell as it was.", "In our tests the cohesive energies of 22 transition metals missed by 0.4 eV per atom on average, and a compound carries its elements' errors in proportion.", "The states at the Fermi level are averaged over about 0.1 eV.", "The formation energy is relative to hcp Sc (ferromagnetic in r²SCAN, unlike the real metal; the moments lower that metal by about 40 meV per Sc atom), fcc Ag and α-Ga.", "Our list of phases has no other structure of this formula, so none was compared."], "structure": {"cell": {"a": 4.438, "c": 15.605}, "sites": [["Sc", "3a", 0, 0, 0], ["Ag", "6c", 0, 0, 0.2103], ["Ga", "6c", 0, 0, 0.4122]], "relaxed_in": "r²SCAN", "before_relaxation": {"source": "a calculated one from the Alexandria database", "space_group": "R-3m", "cell": {"a": 4.484, "c": 15.628}, "sites": [["Sc", "3a", 0, 0, 0], ["Ag", "6c", 0, 0, 0.2107], ["Ga", "6c", 0, 0, 0.41]]}}, "values": {"formation_energy_eV_per_atom": -0.242, "energy_above_hull_meV_per_atom": 132, "cohesive_energy_eV_per_atom": 3.33, "band_gap_eV": 0.0, "states_at_fermi_level_per_eV_per_atom": 0.31, "unenhanced_sommerfeld_coefficient_mJ_per_K2_per_mol_of_atoms": 0.72, "density_g_per_cm3": 7.49, "volume_Å3_per_atom": 17.74, "magnetic_order": "none", "dimensions_of_bonding": 3, "is_polar": false, "nearest_neighbours_Å": {"Ag–Ga": 2.65, "Sc–Ga": 2.84}, "neighbours": {"Sc": "6 Ga at 2.84 Å and 8 Ag (6 at 3.20 and 2 at 3.28 Å)", "Ag": "7 Ga (3 at 2.65, 1 at 3.15 and 3 at 3.28 Å), 3 Ag at 2.90 Å and 4 Sc (3 at 3.20 and 1 at 3.28 Å)", "Ga": "4 Ag (3 at 2.65 and 1 at 3.15 Å), 1 Ga at 2.74 Å and 3 Sc at 2.84 Å"}, "lowest_mixture_of_other_formulas": [{"formula": "ScGa2", "space_group": "Imma", "share_of_atoms": 0.6, "formation_energy_eV_per_atom": -0.624, "structure_is_from": "the Materials Project"}, {"formula": "Ag", "share_of_atoms": 0.4}], "energy_above_that_mixture_meV_per_atom": 132}, "notes_on_the_results": {"notes": ["No lower state came from starting with parallel or opposed spins."]}, "run_times": {"relaxation_and_ground_state": ["The learned potential PET-MAD, first guess at the structure, which DFT may not use (5 atoms): 11 s on 4 vCPUs (AMD EPYC).", "r²SCAN single point, 8 runs: from 7 s (5 atoms, 432 k-points, light settings) to 24 s (10 atoms, 256 k-points, spin-polarised, light settings) on 4 vCPUs (Intel Xeon), summing to 1.7 min.", "r²SCAN single point, 2 runs (10 atoms, spin-polarised, light settings): 12 s (216 k-points) and 14 s (256 k-points) on 16 vCPUs (Intel Xeon).", "r²SCAN relaxation (5 atoms, 500 k-points, 5 steps): 19 s on 4 vCPUs (Intel Xeon).", "r²SCAN single point with band energies (5 atoms, 675 k-points, bands at 264 k-points): 21 s on 4 vCPUs (Intel Xeon).", "Together these used 17 vCPU-minutes."]}}